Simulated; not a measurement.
{"formula": "Tl2OsI2Br4", "space_group": "C2/m", "property": "Mössbauer parameters", "of": {"nucleus": "189Os"}, "method": {"name": "r²SCAN+rVV10", "program": "dft", "known_error": "These runs use the DFT code's usual PAW data, as the ground state did."}, "notes": ["The parameters are for atoms at rest. Velocities are for the γ ray of 36.2 keV. The coupling is eQVzz, for the ground level's tabulated quadrupole moment Q of +860 mb (Stone, IAEA, INDC(NDS)-0833, 2021).", "The hyperfine field rests on the calculated magnetic order, leaves out its orbital and dipolar parts, which can be as large, and isn't given as a value. It has hardly been tested at this nucleus, and may be several times off.", "The isomer shift is against a source of ¹⁸⁹Ir, from the density at the nucleus by a straight line that is fitted to the measured shifts of 5 sites. So few sites, none of them in an alloy, make the known error itself unsure, and three of them are complex ions, which we calculated in salts of our own choice. We haven't compared this nucleus's calculated couplings with measured ones.", "Spin–orbit coupling is left out, which can move the gradients at and beside Tl, Os and I. In our tests it moved some heavy elements' by next to nothing, and Bi's in Bi₂Se₃ by over half.", "The gradients are those of the magnetic state, whose order, uneven filling of the orbitals or slight distortion can give a site a gradient or an asymmetry that the structure's symmetry forbids.", "The gradient at Os depends on how its open d shell is filled, which spin–orbit coupling, left out here, can change. In our tests on four salts of Fe with nearly degenerate d orbitals, the splittings were mostly 1.6 to 3 times too large.", "The remaining notes are on the crystal's structure and ground state.", "The crystal's structure is within 0.1 Å of space group I4/m.", "Without a U, the gap in r²SCAN+rVV10 of a compound with moments on an open d shell can be several times too narrow.", "The magnetic orders were compared without spin–orbit coupling, which is strong on Os, and can change which is lowest.", "r²SCAN+rVV10 can choose the wrong magnetic order, or give one to a crystal that really has none."], "values": {"sites": {"Os": {"isomer_shift_mm_per_s": 1.01, "quadrupole_coupling_mm_per_s": 23.04, "Vzz_1e21_V_per_m2": 32.3, "asymmetry": 0.1, "Vzz_axis": "at 37° to its shortest bond (to Br)", "contact_hyperfine_field_T": null}}}, "structure": {"cell": {"a": 10.094, "b": 11.21, "c": 7.109, "beta": 135.09}, "sites": [["Tl", "4h", 0, 0.2469, 0.5], ["Os", "2a", 0, 0, 0], ["I", "4g", 0, 0.2402, 0], ["Br", "4i", 0.189, 0, 0.8954], ["Br", "4i", 0.2932, 0, 0.4831]], "relaxed_in": "r²SCAN+rVV10", "starting_structure": "a calculated one from the Alexandria database"}, "ground_state": {"method": "r²SCAN+rVV10", "program": "dft", "energy_above_hull_meV_per_atom": 18, "magnetic_order": "antiferromagnetic"}, "notes_on_the_results": {"notes": ["At Os the calculation gives a contact hyperfine field of size 34.9 T.", "By Löwdin's projections in the DFT code, Os's d orbitals hold 6.61 electrons, and dxy + dx²−y² − (dxz + dyz)/2 − dz² is +0.61, with z along the axis of Vzz. These counts move charge from anions to cations, so they compare only between sites with like neighbours, and to about 0.03 electron. A positive imbalance makes Vzz more positive, but uneven p orbitals, which aren't counted, often outweigh it."]}, "run_times": {"this_property": ["r²SCAN+rVV10 single point with electric field gradients (18 atoms, 192 k-points, spin-polarised): 3.1 min on 16 vCPUs (Intel Xeon).", "r²SCAN+rVV10 single point (18 atoms, 192 k-points, spin-polarised): 2.6 min on 16 vCPUs (Intel Xeon).", "Together these used 92 vCPU-minutes."]}}